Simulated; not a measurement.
{"formula": "Li8NbO6", "space_group": "P-1", "property": "relaxed structure and formation energy", "method": {"name": "r²SCAN", "program": "dft", "known_error": "On oxides and halides in our tests, it missed measured formation enthalpies by 0.07 eV per atom and volumes by 1% on average. Its competing phases and elements may have used any of our builds. Put on one zero, their energies agreed within 0.13 meV per atom in nine of ten, but about one magnetic run in fifty ended in another state."}, "notes": ["A learned potential took the relaxation's first steps, and DFT finished it. No distortion of lower symmetry was looked for, except any that an order of spins or orbitals brings, so the crystal may be unstable against one.", "The hull is built from a list of measured and predicted phases of these elements, in the same method. Most of those were relaxed by a learned potential and then loosely by DFT, which in a few left the potential's cell as it was.", "In our tests the cohesive energies of 22 transition metals missed by 0.4 eV per atom on average, and a compound carries its elements' errors in proportion.", "A label such as Li1 counts that element's sites, in the structure's order.", "The formation energy is relative to bcc Li, bcc Nb and O₂ molecules.", "Our list of phases has no other structure of this formula, so none was compared.", "Its gap is called direct or indirect in the zone of the magnetic cell, which is twice as large as the crystal's primitive cell and folds its bands.", "r²SCAN can choose the wrong magnetic order, or give one to a crystal that really has none."], "caution": "Some of these results are doubtful; see the notes after them.", "values": {"formation_energy_eV_per_atom": -2.184, "energy_above_hull_meV_per_atom": 57, "cohesive_energy_eV_per_atom": 4.59, "band_gap_eV": 0.69, "gap_is_direct": false, "least_direct_gap_eV": 0.79, "density_g_per_cm3": 3.13, "volume_Å3_per_atom": 8.64, "magnetic_order": "antiferromagnetic", "kind_of_order_is_decided_in_this_method": true, "net_moment_μB_per_formula_unit": 0.0, "dimensions_of_bonding": 3, "is_polar": false, "nearest_neighbours_Å": {"Li–O": 1.86, "Nb–O": 2.01}, "neighbours": {"Li1, Li2 and Li4": "4 O at 1.86 to 2.05 Å [LiO₄ tetrahedron, angles 95 to 123°]", "Li3": "6 O at 2.07 to 2.52 Å and 6 Li at 2.41 to 2.63 Å [LiO₆ octahedron, uneven bonds, angles 80 to 98°]", "Nb": "6 O (2 at 2.01 and 4 at 2.13 Å) [NbO₆ octahedron]", "O1": "6 Li (4 at 1.89 to 2.00 and 2 at 2.26 to 2.52 Å) and 1 Nb at 2.01 Å", "O2 and O3": "6 Li at 1.86 to 2.27 Å and 1 Nb at 2.13 Å"}, "shortest_distances_of_other_pairs_Å": {"Li–Li": 2.27, "Li–Nb": 2.66}, "lowest_mixture_of_other_formulas": [{"formula": "Li2O", "space_group": "Fm-3m", "share_of_atoms": 0.55, "formation_energy_eV_per_atom": -1.982, "structure_is_from": "the Materials Project"}, {"formula": "Li8Nb2O9", "space_group": "P-1", "share_of_atoms": 0.317, "formation_energy_eV_per_atom": -2.539, "structure_is_from": "the Materials Project"}, {"formula": "LiNbO2", "space_group": "P6_3/mmc", "share_of_atoms": 0.133, "formation_energy_eV_per_atom": -2.607, "structure_is_from": "the Materials Project"}], "energy_above_that_mixture_meV_per_atom": 57}, "structure": {"cell": {"a": 5.331, "b": 5.453, "c": 5.923, "alpha": 91.2, "beta": 115.75, "gamma": 119.01}, "sites": [["Li", "2i", 0.1286, 0.2356, 0.6372], ["Li", "2i", 0.2632, 0.4962, 0.3672], ["Li", "2i", 0.2994, 0.6317, 0.9748], ["Li", "2i", 0.4115, 0.8973, 0.646], ["Nb", "1a", 0, 0, 0], ["O", "2i", 0.1297, 0.9055, 0.7539], ["O", "2i", 0.1565, 0.7626, 0.2436], ["O", "2i", 0.4812, 0.391, 0.2404]], "relaxed_in": "r²SCAN", "before_relaxation": {"source": "a calculated one from the Open Quantum Materials Database", "space_group": "R-3", "cell": {"a": 5.426, "c": 15.358}, "sites": [["Li", "6c", 0, 0, 0.3402], ["Li", "18f", 0.0143, 0.3691, 0.8796], ["Nb", "3a", 0, 0, 0], ["O", "18f", 0.008, 0.3163, 0.081]]}}, "notes_on_the_results": {"notes": ["The crystal's relaxation began in space group R-3 with 15 atoms in the primitive cell, and didn't keep that symmetry.", "Through their 4 O, Li1, Li2 and Li4 each share edges with 5 Li and 1 Nb, and corners with 10 Li (Li–O–Li 98 to 163°) and 2 Nb. Through its 6 O, Li3 shares edges with 9 Li and 3 Nb, and corners with 12 Li (Li–O–Li 118 to 163°). Through its 6 O, Nb shares edges with 12 Li, and corners with 12 Li.", "Without a U, the gap in r²SCAN of a compound with moments on an open d shell can be several times too narrow."]}, "run_times": {"relaxation_and_ground_state": ["The learned potential PET-MAD, first guess at the structure, which DFT may not use (15 atoms): 12 s on 4 vCPUs (AMD EPYC).", "r²SCAN single point, 3 runs (15 atoms): from 8 s (81 k-points, spin-polarised) to 11 s (432 k-points, light settings) on 4 vCPUs (AMD EPYC), summing to 29 s.", "r²SCAN single point, 13 runs (spin-polarised): from 9 s (15 atoms, 432 k-points, light settings) to 34 s (30 atoms, 216 k-points, light settings) on 16 vCPUs (AMD EPYC), summing to 3.9 min.", "r²SCAN relaxation, 4 runs (spin-polarised): from 12 s (15 atoms, 7×7×7 k-mesh, 6 steps) to 67 s (30 atoms, 80 k-points, 14 steps) on 16 vCPUs (AMD EPYC), summing to 2.5 min.", "r²SCAN single point with band energies, 2 runs (30 atoms, 200 k-points, spin-polarised): 25 s (bands at 74 k-points) and 53 s (bands at 260 k-points) on 16 vCPUs (AMD EPYC).", "Together these used 2.1 vCPU-hours."]}}